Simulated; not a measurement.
{"formula": "BaMnSi3O9", "space_group": "P-6c2", "property": "altermagnetism and spin splitting", "method": {"name": "r²SCAN+U (U = 1.7 eV on Mn)", "program": "dft", "known_error": "Its classing of a given order agreed with a second analysis for all 137 antiferromagnets in our tests, so it is as sure as the calculated order and structure."}, "notes": ["The remaining notes are on the crystal's structure and ground state.", "In our tests on oxides, the gap in r²SCAN with a U missed measured ones by 0.5 eV on average, and was about as often too wide as too narrow.", "r²SCAN+U can choose the wrong magnetic order, or give one to a crystal that really has none."], "structure": {"cell": {"a": 6.584, "c": 9.639}, "sites": [["Ba", "2a", 0, 0, 0], ["Mn", "2c", "1/3", "2/3", 0], ["Si", "6k", 0.4529, 0.0383, 0.25], ["O", "6k", 0.4067, 0.263, 0.25], ["O", "12l", 0.1009, 0.4266, 0.1103]], "relaxed_in": "r²SCAN+U (U = 1.7 eV on Mn)", "starting_structure": "a guess, made by putting other elements into another crystal's structure, and relaxing or resizing it with learned potentials"}, "values": {"is_altermagnet": false, "largest_spin_moment_within_a_sphere_μB": 2.58, "best_other_order_less_best_altermagnet_meV_per_magnetic_atom": -0.6}, "ground_state": {"method": "r²SCAN+U", "program": "dft", "energy_above_hull_meV_per_atom": 0, "magnetic_order": "antiferromagnetic"}, "notes_on_the_results": {"notes": ["In the calculated order, spins are opposed in all of the Mn–Mn pairs at 4.82 Å and in 2/3 at 6.58 Å. The real crystal's pattern can be another.", "It isn't an altermagnet, since a translation takes one spin's atoms to the other's, which makes the two spins' bands the same at every k-point. Of the orders that were searched, the best altermagnet lies 0.6 meV per Mn higher. That compares the best order of each sort on the structure and k-points of the search's rougher runs, and so leaves out what each gains by relaxing."]}}